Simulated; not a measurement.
{"formula": "Rb3UNp2Se6", "space_group": "C2/m", "property": "effective masses", "method": {"name": "r²SCAN+rVV10 without spin–orbit coupling or phonons, as the bare bands' conductivity masses, averaged over each edge's carriers at 300 K", "program": "The DFT code and BoltzTraP2 26.3.1", "known_error": "We have no test on magnets or on f bands, whose masses depend strongly on the functional."}, "notes": ["A carrier's mass is the harmonic mean over directions.", "The distance to the next band is the least at one k-point, among the states within 0.1 eV of the edge.", "A density-of-states mass is that of one band with both spins which would hold as many carriers.", "The moments are held in their order, which a real crystal may have lost at 300 K. Another order, even of nearly the same energy, can halve or double a heavy mass.", "In reality an actinide's 5f bands are much changed by spin–orbit coupling and by correlation, which are left out, so the figures for any edge that is made of them are only a rough guide.", "Coordinates of k are in the reciprocal axes of the conventional cell.", "The remaining notes are on the crystal's structure and ground state.", "A partly filled 5f shell has several states in r²SCAN, and a calculation can end in one that is up to 0.1 eV per atom above the lowest, with another gap and another ranking of the magnetic orders.", "The ground state's moments on uranium and neptunium are the spins alone, without the orbital moments that spin–orbit coupling brings. The real moments on uranium and neptunium, and their order, may be quite different, or they may vanish.", "r²SCAN puts the filled 5f levels of uranium and neptunium too high and the empty ones too low, so the real gap may be much wider than r²SCAN's.", "With spin–orbit coupling a gap in r²SCAN+rVV10 is usually too narrow, so it needn't be nearer the real one than the gap without.", "r²SCAN+rVV10 can choose the wrong magnetic order, or give one to a crystal that really has none."], "caution": "Some of these results are doubtful; see the notes after them.", "values": {"electron_mass_mₑ": 0.42, "electron_masses_by_direction_mₑ": {"at 3° from a": 0.28, "along b": 0.42, "at 3° from the normal to the ab plane": 0.75}, "electron_density_of_states_mass_mₑ": 0.68, "effective_density_of_conduction_states_at_300_K_per_cm3": 1.4e+19, "conduction_bottom_at": "zone-boundary point k = (0, 1, 0)", "distance_to_the_next_conduction_band_of_its_spin_eV": 0.23, "distance_to_the_conduction_bottom_of_the_other_spin_eV": 0.49, "hole_mass_mₑ": 2.0, "hole_masses_by_direction_mₑ": {"along a": 1.0, "along b": 2.1, "normal to the ab plane": 29}, "hole_density_of_states_mass_mₑ": 1.8, "effective_density_of_valence_states_at_300_K_per_cm3": 5.9e+19, "valence_top_at": "Γ", "distance_to_the_next_valence_band_of_its_spin_eV": 0.04, "distance_to_the_valence_top_of_the_other_spin_eV": 2.23}, "structure": {"cell": {"a": 7.486, "b": 12.953, "c": 8.299, "beta": 107.41}, "sites": [["Rb", "2a", 0, 0, 0], ["Rb", "4g", 0, 0.333, 0], ["U", "2d", 0, 0.5, 0.5], ["Np", "4h", 0, 0.1669, 0.5], ["Se", "4i", 0.2354, 0, 0.7023], ["Se", "8j", 0.2339, 0.3333, 0.7022]], "relaxed_in": "r²SCAN+rVV10", "starting_structure": "a calculated one from the Alexandria database"}, "ground_state": {"method": "r²SCAN+rVV10", "program": "dft", "energy_above_hull_meV_per_atom": 0, "magnetic_order": "ferromagnetic"}, "notes_on_the_results": {"notes": ["Spin–orbit coupling, which is left out, takes much of r²SCAN+rVV10's gap, so the real masses may be far from these, and even several times lighter.", "The gap of these bands, 0.23 eV, is well under HSE06's, 0.90, so a light band's mass is probably too light."]}, "run_times": {"this_property": ["r²SCAN+rVV10 single point with band energies, 6 runs (12 atoms, 128 k-points, spin-polarised): from 1.8 min (bands at 297 k-points) to 5.4 min (bands at 320 k-points) on 16 vCPUs, summing to 23 min.", "BoltzTraP2, band interpolation and Boltzmann transport (12 atoms, 7 bands, 706 irreducible k-points): 31 s on 4 vCPUs (Intel Xeon).", "Together these used 6.0 vCPU-hours."]}}